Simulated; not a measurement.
{"formula": "FeNiP", "space_group": "P-62m", "property": "plasma frequency and Fermi velocity", "method": {"name": "r²SCAN", "program": "The DFT code and BoltzTraP2 26.3.1", "known_error": "In our tests on 28 metals, its plasma frequencies missed the measured ones by 13% in the median and were mostly too high, most of all in the magnets Fe and FeSn, at 1.7 and 2.6 times the measured."}, "notes": ["BoltzTraP2 interpolated the bands from 464 irreducible k-points. The sums over the Fermi surface are at 300 K, without spin–orbit coupling, averaged over magnetic domains. The plasma frequency is Drude's, unscreened. All electrons are taken to have one mean free path λ, which isn't calculated. Correlations that make electrons heavier are left out.", "These are the figures of the magnetic order that is given, and can change much with that order.", "The remaining notes are on the crystal's structure and ground state.", "A real form can lie above another if it is made at high pressure or temperature. DFT can also misrank two forms, as r²SCAN puts rutile above anatase, and hcp Co above bcc.", "r²SCAN puts the magnetic metals Cr, Fe and Co too low in energy beside many of their compounds, so one that has been made can seem unstable, most of all where that element is among its competing phases.", "r²SCAN can give a metal moments that are too large, or that the real one lacks, and can choose the wrong order."], "caution": "The crystal's structure or ground state is in some doubt; see the notes after the results.", "structure": {"cell": {"a": 5.809, "c": 3.464}, "sites": [["Fe", "3f", 0.4056, 0, 0], ["Ni", "3g", 0.7452, 0, 0.5], ["P", "1a", 0, 0, 0], ["P", "2d", "1/3", "2/3", 0.5]], "relaxed_in": "r²SCAN", "starting_structure": "a calculated one from the Materials Project"}, "values": {"plasma_frequency_eV": 1.73, "rms_fermi_velocity_1e5_m_per_s": 1.73, "resistivity_times_mean_free_path_1e-16_ohm_m2": 31.9, "lowest_plasma_frequency_eV": 1.71, "highest_plasma_frequency_eV": 1.78, "resistivity_times_mean_free_path_along_best_axis_1e-16_ohm_m2": 28.0, "resistivity_times_mean_free_path_along_worst_axis_1e-16_ohm_m2": 34.2}, "ground_state": {"method": "r²SCAN", "program": "dft", "energy_above_hull_meV_per_atom": 12, "magnetic_order": "antiferromagnetic"}, "notes_on_the_results": {"notes": ["The plasma frequency is 1.71 eV in the ab plane and 1.78 along c, with a root mean square of 1.73.", "The resistivity times λ is 34.2 × 10⁻¹⁶ Ω m² in the ab plane and 28.0 along c, with a harmonic mean of 31.9.", "The remaining notes are on the crystal's structure and ground state.", "The crystal lies 12 meV per atom above another structure of this formula, one built by analogy with a form of FeCoP, in space group Pnma.", "In its magnetic order, a distortion strains the crystal by up to 0.4% and shifts atoms by up to 0.02 Å, which is averaged out in the structure that is given."]}, "run_times": {"this_property": ["r²SCAN single point with band energies, 6 runs (18 atoms, 750 k-points, spin-polarised): from 42 s (bands at 78 k-points) to 2.1 min (bands at 320 k-points) on 16 vCPUs (AMD EPYC), summing to 8.4 min.", "BoltzTraP2, band interpolation and Boltzmann transport, 3 runs (18 atoms, 12 bands): from 5 s (78 irreducible k-points) to 6 s (464 irreducible k-points) on 4 vCPUs (AMD EPYC), summing to 16 s.", "Together these used 2.3 vCPU-hours."]}}